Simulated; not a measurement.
{"formula": "Eu(OH)2·H2O", "space_group": "P2_1/m", "property": "Mössbauer parameters", "of": {"nucleus": "151Eu"}, "method": {"name": "r²SCAN", "program": "dft", "known_error": "In our tests its isomer shifts missed 26 measured ones by 1.3 mm/s on average, of a range of 14."}, "notes": ["The parameters are for atoms at rest. Velocities are for the γ ray of 21.54 keV. The coupling is eQVzz, for the ground level's tabulated quadrupole moment Q of +903 mb (Stone, IAEA, INDC(NDS)-0833, 2021).", "The isomer shift is against EuF₃, from the density at the nucleus by a straight line that is fitted to the measured shifts of 26 sites. It spreads the shifts of Eu(II) about half as widely again as they are measured. For Eu(III) it has held only in oxides and a fluoride. Beside Cl and Br, r²SCAN left that ion partly divalent, and its shift 4 mm/s too low. We haven't compared this nucleus's calculated couplings with measured ones.", "Spin–orbit coupling is left out, which can move the gradients at and beside Eu. In our tests it moved some heavy elements' by next to nothing, and Bi's in Bi₂Se₃ by over half.", "The gradients are those of the magnetic state, whose order, uneven filling of the orbitals or slight distortion can give a site a gradient or an asymmetry that the structure's symmetry forbids.", "In a metal, Eu that is really trivalent or of intermediate valence can come out too nearly divalent, with a shift that is several mm/s too low.", "The line was fitted to shifts from −13.6 to +0.8 mm/s, so one outside that range may be further off.", "The remaining notes are on the crystal's structure and ground state.", "r²SCAN can make the volume of a compound of divalent Eu 5% too small.", "Going by its formulas, the lowest mixture of competing phases holds more trivalent Eu than the crystal does. r²SCAN binds that ion too weakly, and so puts the crystal too low against that mixture, by up to about 80 meV per atom.", "r²SCAN can choose the wrong magnetic order in a metal."], "caution": "The crystal's structure or ground state is in some doubt; see the notes after the results.", "values": {"sites": {"Eu": {"isomer_shift_mm_per_s": -13.7, "quadrupole_coupling_mm_per_s": 2.86, "Vzz_1e21_V_per_m2": 2.28, "asymmetry": 0.48, "Vzz_axis": "at 61° to its shortest bond (to O)"}}}, "structure": {"cell": {"a": 6.107, "b": 3.95, "c": 6.611, "beta": 110.62}, "sites": [["Eu", "2e", 0.1348, 0.25, 0.2825], ["O", "2e", 0.1593, 0.25, 0.6909], ["O", "2e", 0.5842, 0.25, 0.3718], ["O", "2e", 0.8003, 0.25, 0.9281], ["H", "2e", 0.2143, 0.25, 0.8472], ["H", "2e", 0.6394, 0.25, 0.9187], ["H", "4f", 0.3354, 0.5539, 0.6671]], "relaxed_in": "r²SCAN", "starting_structure": "a guess, made by putting other elements into another crystal's structure, and relaxing or resizing it with learned potentials"}, "ground_state": {"method": "r²SCAN", "program": "dft", "energy_above_hull_meV_per_atom": 14, "magnetic_order": "ferromagnetic", "kind_of_order_is_decided_in_this_method": false}, "notes_on_the_results": {"notes": ["No hyperfine field is given, since in our tests at Eu and Gd its contact part was 3 to 8 times the whole measured field.", "The remaining notes are on the crystal's structure and ground state.", "The crystal lies 14 meV per atom above another structure of this formula, one built by analogy in space group Pmc2_1.", "The magnetic order is undecided, since the lowest states are too close to rank with confidence.", "r²SCAN puts europium's filled 4f states too high, which often closes a gap, and then makes its magnetic order unreliable. In that functional the crystal's electrons nearly fill whole bands, so the real one may well be a semiconductor."]}, "run_times": {"this_property": ["r²SCAN single point with electric field gradients, 2 runs (16 atoms, spin-polarised): 35 s (1,300 k-points) and 50 s (588 k-points) on 16 vCPUs."]}}